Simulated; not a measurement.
{"formula": "Rh2ZnSn", "space_group": "Fm-3m", "property": "plasma frequency and Fermi velocity", "method": {"name": "r²SCAN", "program": "The DFT code and BoltzTraP2 26.3.1", "known_error": "In our tests on 28 metals, its plasma frequencies missed the measured ones by 13% in the median and were mostly too high, most of all in the magnets Fe and FeSn, at 1.7 and 2.6 times the measured."}, "notes": ["BoltzTraP2 interpolated the bands from 120 irreducible k-points. The sums over the Fermi surface are at 300 K, without spin–orbit coupling. The plasma frequency is Drude's, unscreened. All electrons are taken to have one mean free path λ, which isn't calculated. Correlations that make electrons heavier are left out."], "values": {"plasma_frequency_eV": 5.1, "rms_fermi_velocity_1e5_m_per_s": 5.28, "resistivity_times_mean_free_path_1e-16_ohm_m2": 13.7}, "structure": {"cell": {"a": 6.206}, "sites": [["Rh", "8c", 0.25, 0.25, 0.25], ["Zn", "4a", 0, 0, 0], ["Sn", "4b", 0.5, 0.5, 0.5]], "relaxed_in": "r²SCAN", "starting_structure": "a calculated one from the Open Quantum Materials Database"}, "ground_state": {"method": "r²SCAN", "program": "dft", "energy_above_hull_meV_per_atom": 10, "magnetic_order": "none"}, "notes_on_the_results": {"notes": ["On their own k-mesh, these sums have 0.53 states per eV and atom at the Fermi level."]}, "run_times": {"this_property": ["r²SCAN single point with band energies, 3 runs (4 atoms, 9×9×9 k-mesh): from 6 s (bands at 56 k-points) to 15 s (bands at 320 k-points) on 4 vCPUs (AMD EPYC), summing to 29 s.", "BoltzTraP2, band interpolation and Boltzmann transport, 2 runs (4 atoms, 3 bands): 6 s (56 irreducible k-points) and 9 s (120 irreducible k-points) on 4 vCPUs (AMD EPYC).", "Together these used 2.9 vCPU-minutes."]}}